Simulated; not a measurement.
{"formula": "C12H12FNO3", "space_group": "P-1", "property": "orbital make-up of the electronic states", "method": {"name": "r²SCAN+rVV10, with Löwdin's projections of the states", "program": "our DFT code", "known_error": "In our tests on 61 crystals, our DFT code and VASP agreed within 0.05 eV on a centre and 1 point on a share nine times in ten, but another choice of orbitals often changes a share by 10 to 60% of itself, and typically moves a centre by 0.1 eV, or by 0.3 for an early metal's d and 0.7 for a metal's p."}, "notes": ["Our DFT code projects the states on free atoms' orbitals, made orthogonal by Löwdin's method, and our own script averages over energy, so counts and shares are approximate.", "A shell's centre is the mean energy of the middle 80% of its filled states, over all its element's atoms, and its marks are the means around their 10% and 90% points. Its count includes its share of the bonds, so a formally empty shell has one too.", "Energies are from the valence-band top, and states are counted down to −12 eV. A shell may have gaps between its marks, so its centre is a mean and needn't be a level. Weight in a distant band can pull a mark far out, and the centre too.", "The shares of the highest filled and the lowest empty state are means over any states that are degenerate with them. Those within 0.3 eV can differ, since a flatter band nearby can outweigh that state.", "The rest of the states lies in shells that aren't named, such as most elements' outer s, or in no orbital, as between the atoms.", "The remaining notes are on the crystal's structure and ground state.", "In a crystal of molecules, the gap in r²SCAN+rVV10 was typically 35 to 45% narrower than by G₀W₀ in our tests."], "caution": "Some of these results are doubtful; see the notes after them.", "values": {"filled_shells": {"C 2p": {"electrons_per_atom": 2.7, "centre_eV": -5.33, "lower_mark_eV": -9.6, "upper_mark_eV": -1.3}, "H 1s": {"electrons_per_atom": 0.7, "centre_eV": -5.81, "lower_mark_eV": -10.0, "upper_mark_eV": -3.3}, "O 2p": {"electrons_per_atom": 4.5, "centre_eV": -3.85, "lower_mark_eV": -7.6, "upper_mark_eV": -1.0}, "N 2p": {"electrons_per_atom": 3.6, "centre_eV": -6.72, "lower_mark_eV": -11.3, "upper_mark_eV": -1.4}, "F 2p": {"electrons_per_atom": 5.3, "centre_eV": -6.38, "lower_mark_eV": -9.6, "upper_mark_eV": -3.7}}, "shares_within_0.3_eV_of_the_valence_band_top_percent": {"C 2p": 65, "N 2p": 18, "O 2p": 13, "F 2p": 2, "H 1s": 1, "the rest": 1}, "shares_within_0.3_eV_of_the_conduction_band_bottom_percent": {"C 2p": 76, "O 2p": 9, "N 2p": 9, "H 1s": 2, "the rest": 4}, "shares_of_the_highest_filled_state_percent": {"C 2p": 71, "N 2p": 18, "O 2p": 8, "F 2p": 2, "the rest": 1}, "shares_of_the_lowest_empty_state_percent": {"C 2p": 75, "O 2p": 9, "N 2p": 9, "H 1s": 2, "the rest": 4}}, "structure": {"cell": {"a": 7.55, "b": 7.578, "c": 9.696, "alpha": 98.79, "beta": 107.46, "gamma": 92.06}, "sites": [["C", "2i", 0.0042, 0.0204, 0.2916], ["C", "2i", 0.0306, 0.7859, 0.0479], ["C", "2i", 0.126, 0.596, 0.3857], ["C", "2i", 0.1409, 0.1962, 0.928], ["C", "2i", 0.1533, 0.0788, 0.8066], ["C", "2i", 0.1775, 0.0042, 0.2689], ["C", "2i", 0.1855, 0.8869, 0.1455], ["C", "2i", 0.3023, 0.7118, 0.4688], ["C", "2i", 0.3335, 0.5933, 0.8211], ["C", "2i", 0.3626, 0.2101, 0.4859], ["C", "2i", 0.4714, 0.6921, 0.4279], ["C", "2i", 0.475, 0.5636, 0.2997], ["H", "2i", -0.0116, 0.1097, 0.3847], ["H", "2i", 0.0249, 0.6207, 0.4446], ["H", "2i", 0.0437, 0.6946, 0.9548], ["H", "2i", 0.07, 0.6255, 0.275], ["H", "2i", 0.1512, 0.4545, 0.3723], ["H", "2i", 0.19, 0.6272, 0.7871], ["H", "2i", 0.2626, 0.2745, 1.0054], ["H", "2i", 0.2862, 0.0631, 0.7873], ["H", "2i", 0.24, 0.2256, 0.521], ["H", "2i", 0.3631, 0.5368, 0.9217], ["H", "2i", 0.427, 0.7128, 0.8378], ["H", "2i", 0.4649, 0.085, 0.3364], ["O", "2i", 0.3021, 0.8253, 0.5763], ["O", "2i", 0.339, 0.4843, 0.2047], ["O", "2i", 0.3494, 0.4632, 0.7022], ["N", "2i", 0.3428, 0.0987, 0.3617], ["F", "2i", 0.3534, 0.8741, 0.1231]], "relaxed_in": "r²SCAN+rVV10", "starting_structure": "a measured one from the Crystallography Open Database"}, "ground_state": {"method": "r²SCAN+rVV10", "program": "our DFT code", "energy_above_hull_meV_per_atom": 242, "magnetic_order": "none"}, "notes_on_the_results": {"notes": ["What a shell has below the lowest energy that is counted, as in the 2s bands of N, O and F, is left out, so its count can be short. That limit may run through a band here, so the marks and centres of H 1s and N 2p may depend on it.", "The remaining notes are on the crystal's structure and ground state.", "Its volume ends 6% smaller than in the measured structure from which it began. The calculation leaves out thermal and zero-point expansion."]}, "run_times": {"this_property": ["Our DFT code, r²SCAN+rVV10 single point with density of states (58 atoms, 48 k-points, 384-point k-mesh for the density of states): 3.1 min on 16 vCPUs (Intel Xeon)."]}}